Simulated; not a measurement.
{"formula": "CsLiNpCl6", "space_group": "P-31c", "property": "relaxed structure and formation energy", "method": {"name": "r²SCAN+U (U = 1 eV on Np)", "program": "dft", "known_error": "On 18 oxides and halides of Np and Pu in our tests, each left out of the fit of its elements' energies, it missed measured formation enthalpies by 0.04 eV per atom on average, but, partly against estimated enthalpies, it put some halides 0.05 to 0.27 too low."}, "notes": ["A learned potential took the relaxation's first steps, and DFT finished it. No distortion of lower symmetry was looked for, except any that an order of spins or orbitals brings, so the crystal may be unstable against one.", "The values with spin–orbit coupling rest on a further run, with no atom moved and the spins started along c. All the others leave it out.", "The hull is built from a list of measured and predicted phases of these elements, in the same method. Most of those were relaxed by a learned potential and then loosely by DFT, which in a few left the potential's cell as it was.", "The energies of the metals with a U, and of O₂, F₂ and Cl₂, each have a shift that is fitted to measured formation enthalpies.", "In our tests on halides, partly against estimated enthalpies, the method favoured trivalent Np too much, by up to 0.25 eV per atom, which bears on the energy above the hull.", "The formation energy is relative to bcc Cs, bcc Li, Np's fitted energy and Cl₂'s fitted energy.", "Our list of phases has no other structure of this formula, so none was compared.", "The moments on neptunium are the spins alone, without the orbital moment, which opposes the spin and is usually as large or larger. The real moments on neptunium, and their order, may be quite different, or they may vanish.", "Neptunium has no stable isotope, so this crystal is radioactive.", "The formation energy isn't corrected for spin–orbit coupling.", "In our tests on NpO₂ and PuO₂, the gap in r²SCAN+U was 0.9 to 1.4 eV too narrow (against the measured gaps in McCleskey et al., J. Appl. Phys. 113, 013515, 2013).", "With spin–orbit coupling a gap in r²SCAN+U is usually too narrow, so it needn't be nearer the real one than the gap without.", "r²SCAN+U can choose the wrong magnetic order, or give one to a crystal that really has none."], "caution": "Some of these results are doubtful; see the notes after them.", "values": {"formation_energy_eV_per_atom": -2.171, "energy_above_hull_meV_per_atom": 11, "band_gap_eV": 2.5, "gap_is_direct": false, "least_direct_gap_eV": 2.52, "density_g_per_cm3": 3.15, "volume_Å3_per_atom": 34.52, "magnetic_order": "ferromagnetic", "kind_of_order_is_decided_in_this_method": false, "net_moment_μB_per_formula_unit": 3.0, "band_gap_with_spin_orbit_eV": 2.27, "dimensions_of_bonding": 3, "is_polar": false, "nearest_neighbours_Å": {"Li–Cl": 2.6, "Np–Cl": 2.62, "Cs–Cl": 3.49}, "neighbours": {"Cs": "6 Cl at 3.49 Å [CsCl₆ octahedron, angles 76 to 104°]", "Li": "6 Cl at 2.60 Å [LiCl₆ octahedron, angles 84 to 96°]", "Np": "6 Cl at 2.62 Å [NpCl₆ octahedron, angles 83 to 96°]", "Cl": "1 Li at 2.60 Å, 1 Np at 2.62 Å and 1 Cs at 3.49 Å"}, "shortest_distances_of_other_pairs_Å": {"Li–Np": 3.9}, "lowest_mixture_of_other_formulas": [{"formula": "Cs2NpCl6", "space_group": "P-3m1", "share_of_atoms": 0.5, "formation_energy_eV_per_atom": -2.292, "structure_is_by_analogy": true}, {"formula": "Li2NpCl6", "space_group": "P-31m", "share_of_atoms": 0.5, "formation_energy_eV_per_atom": -2.072, "structure_is_by_analogy": true}], "energy_above_that_mixture_meV_per_atom": 11}, "structure": {"cell": {"a": 6.747, "c": 15.76}, "sites": [["Cs", "2b", 0, 0, 0], ["Li", "2c", "1/3", "2/3", 0.25], ["Np", "2d", "2/3", "1/3", 0.25], ["Cl", "12i", -0.0021, 0.3665, 0.6554]], "relaxed_in": "r²SCAN+U (U = 1 eV on Np)", "before_relaxation": {"source": "a calculated one from the Alexandria database", "space_group": "P-31c", "cell": {"a": 6.861, "c": 15.648}, "sites": [["Cs", "2b", 0, 0, 0], ["Li", "2c", "1/3", "2/3", 0.25], ["Np", "2d", "2/3", "1/3", 0.25], ["Cl", "12i", 0.0015, 0.3747, 0.6544]]}}, "notes_on_the_results": {"notes": ["The lowest orders that were compared lie within 1 meV per magnetic atom of each other, so in this method the crystal would order only below about 10 K, if at all, unless other pairs of spins couple more strongly.", "Through its 6 Cl, Li shares edges with 3 Np. Through its 6 Cl, Np shares edges with 3 Li. That count leaves out Cs.", "The magnetic order is undecided, since the lowest states are too close to rank with confidence.", "Occupations of the f shells' natural orbitals, out of 1 for each spin, with U = 1 eV on Np: Np, majority 1.00 × 3, 0.15, 0.14 × 2, 0.00 and minority 0.10, 0.09 × 2, 0.03 × 3, 0.00. These 5f orbitals are found without spin–orbit coupling, which would mix them, so the real states are combinations of them.", "The electrons with a U may settle in several states, and this is the lowest that a search found in this cell.", "The band gap is indirect, from Γ to M. Both edges of the gap belong to the majority spin. The least direct gap within one spin lies at M."]}, "run_times": {"relaxation_and_ground_state": ["The learned potential PET-OMat, first guess at the structure, which DFT may not use (18 atoms): 11 s on 4 vCPUs (AMD EPYC).", "r²SCAN+U single point, 8 runs (18 atoms): from 11 s (12 k-points, light settings) to 2.5 min (32 k-points, spin-polarised) on 4 vCPUs, summing to 5.8 min.", "r²SCAN+U single point, 6 runs (spin-polarised): from 16 s (36 atoms, 9 k-points, light settings) to 34 s (18 atoms, 75 k-points) on 16 vCPUs (AMD EPYC), summing to 2.3 min.", "r²SCAN+U search for the lowest filling of the orbitals, 2 runs (18 atoms, 9 k-points, spin-polarised, light settings): 17 to 30 s each on 4 vCPUs (Intel Xeon).", "r²SCAN+U relaxation (18 atoms, 32 k-points, spin-polarised, 7 steps): 82 s on 16 vCPUs (AMD EPYC).", "r²SCAN+U single point with band energies, 3 runs (18 atoms, spin-polarised): from 14 s (12 k-points, bands at 11 k-points) to 35 s (75 k-points, bands at 30 k-points) on 16 vCPUs (AMD EPYC), summing to 76 s.", "r²SCAN+U+SOC single point with band energies, 2 runs (18 atoms, 12 k-points): 90 s (bands at 11 k-points) and 6.8 min (with a search for the band edges over many further k-points) on 16 vCPUs (AMD EPYC).", "Together these used 4.0 vCPU-hours."]}}